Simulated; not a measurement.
{"formula": "C4N5S3Cl3", "space_group": "P2_1/m", "property": "electric field gradients and quadrupole couplings", "method": {"name": "r²SCAN+rVV10", "program": "dft", "known_error": "In our tests on 74 crystals, 83 quadrupole couplings of various elements lay typically 10% from the measured ones, and within 25% four times in five, though small ones can be far off."}, "notes": ["The gradients are for atoms at rest. Vzz is the tensor's principal value of largest size. A coupling is the size of eQVzz/h, for the isotope's tabulated quadrupole moment Q (Stone, IAEA, INDC(NDS)-0833, 2021). A site's number counts its element's sites in the structure's order."], "caution": "Some of these results are doubtful; see the notes after them.", "structure": {"cell": {"a": 8.609, "b": 6.673, "c": 9.322, "beta": 111.35}, "sites": [["C", "2e", 0.0505, 0.25, 0.3736], ["C", "2e", 0.1313, 0.25, 0.6778], ["C", "2e", 0.254, 0.25, 0.6061], ["C", "2e", 0.927, 0.25, 0.4465], ["N", "2e", 0.1972, 0.25, 0.8312], ["N", "2e", 0.211, 0.25, 0.4518], ["N", "2e", 0.4109, 0.25, 0.7066], ["N", "2e", 0.9656, 0.25, 0.5954], ["N", "2e", 0.9854, 0.25, 0.2156], ["S", "2e", 0.0771, 0.25, 0.1031], ["S", "2e", 0.3975, 0.25, 0.8753], ["S", "2e", 0.7201, 0.25, 0.3167], ["Cl", "2e", 0.5961, 0.25, 0.4611], ["Cl", "4f", 0.2517, 0.0134, 0.1619]], "relaxed_in": "r²SCAN+rVV10", "starting_structure": "a measured one from the Crystallography Open Database"}, "values": {"sites": {"C1": {"Vzz_1e21_V_per_m2": -1.63, "asymmetry": 0.94}, "C2": {"Vzz_1e21_V_per_m2": 1.53, "asymmetry": 0.73}, "C3": {"Vzz_1e21_V_per_m2": 1.46, "asymmetry": 0.71}, "C4": {"Vzz_1e21_V_per_m2": 1.76, "asymmetry": 0.93}, "N1": {"Vzz_1e21_V_per_m2": -7.0, "asymmetry": 0.27, "isotope": "14N", "quadrupole_coupling_size_MHz": 3.46, "highest_NQR_line_MHz": 2.83}, "N2": {"Vzz_1e21_V_per_m2": -9.21, "asymmetry": 0.14, "isotope": "14N", "quadrupole_coupling_size_MHz": 4.55, "highest_NQR_line_MHz": 3.57}, "N3": {"Vzz_1e21_V_per_m2": -6.94, "asymmetry": 0.27, "isotope": "14N", "quadrupole_coupling_size_MHz": 3.43, "highest_NQR_line_MHz": 2.81}, "N4": {"Vzz_1e21_V_per_m2": -9.22, "asymmetry": 0.05, "isotope": "14N", "quadrupole_coupling_size_MHz": 4.56, "highest_NQR_line_MHz": 3.48}, "N5": {"Vzz_1e21_V_per_m2": 6.42, "asymmetry": 0.19, "isotope": "14N", "quadrupole_coupling_size_MHz": 3.18, "highest_NQR_line_MHz": 2.53}, "S1": {"Vzz_1e21_V_per_m2": -21.1, "asymmetry": 0.2, "isotope": "33S", "quadrupole_coupling_size_MHz": 35.4, "highest_NQR_line_MHz": 17.8}, "S2": {"Vzz_1e21_V_per_m2": 20.2, "asymmetry": 0.18, "isotope": "33S", "quadrupole_coupling_size_MHz": 33.9, "highest_NQR_line_MHz": 17.0}, "S3": {"Vzz_1e21_V_per_m2": 27.4, "asymmetry": 1.0, "isotope": "33S", "quadrupole_coupling_size_MHz": 46.0, "highest_NQR_line_MHz": 26.5}, "Cl1": {"Vzz_1e21_V_per_m2": 43.0, "asymmetry": 0.0, "Vzz_axis": "towards a neighbouring S", "isotope": "35Cl", "quadrupole_coupling_size_MHz": 84.9, "highest_NQR_line_MHz": 42.5}, "Cl2": {"Vzz_1e21_V_per_m2": 33.8, "asymmetry": 0.08, "Vzz_axis": "towards a neighbouring S", "isotope": "35Cl", "quadrupole_coupling_size_MHz": 66.9, "highest_NQR_line_MHz": 33.5}}}, "ground_state": {"method": "r²SCAN+rVV10", "program": "dft", "energy_above_hull_meV_per_atom": 252, "magnetic_order": "none"}, "notes_on_the_results": {"notes": ["By Löwdin's projections, Cl1's p orbital along the axis of Vzz holds 1.21 electrons, and the two across it 1.94 each on average; Cl2's p orbital along the axis of Vzz holds 1.33 electrons, and the two across it 1.94 each on average. These counts move charge from anions to cations, so they compare only between sites with like neighbours, and to about 0.03 electron. In our tests such counts followed large changes of a gradient, but not always those of about 10%.", "Where the asymmetry is near 1, Vzz's sign and axis say little.", "The remaining notes are on the crystal's structure and ground state.", "In our tests on crystals of molecules, so narrow a gap in r²SCAN+rVV10 was typically 25 to 40% narrower than HSE06's, which may itself be too narrow."]}, "run_times": {"this_property": ["r²SCAN+rVV10 single point with electric field gradients (30 atoms, 72 k-points): 18 s on 16 vCPUs (Intel Xeon).", "r²SCAN+rVV10 single point (30 atoms, 72 k-points): 26 s on 16 vCPUs (Intel Xeon).", "Together these used 12 vCPU-minutes."]}}